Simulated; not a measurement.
{"formula": "BiIn2TeO8", "space_group": "Cmmm", "property": "Bader charges", "method": {"name": "r²SCAN, with Bader's analysis of the density", "program": "our DFT code", "known_error": "In our tests on over 100 crystals, our DFT code's and VASP's mean charges of an element differed by 0.01 e in the median, and by about 0.3 e at most, in perchlorates, where our DFT code's match a calculation with all the electrons."}, "notes": ["Sites are numbered by element in the order of the structure's list, and are given only where an element's atoms differ by 0.05 e or more.", "A Bader charge is not an oxidation state: in a salt it's usually smaller, and in an alloy it also counts how the atoms share the space.", "Our own script averages the atoms' charges, and gives any maximum of the density on a bond between two like atoms of a non-metal or metalloid to those atoms.", "Electrons between the atoms, as in an electride, count as an atom's unless the density has a maximum there.", "The values leave out spin–orbit coupling.", "The remaining notes are on the crystal's structure and ground state.", "By the formula's charges, its Bi or Te has a partly filled s shell, so in the real crystal those ions may split into two valences and open a gap. In our tests BaBiO₃, SrBiO₃ and BiO₂ were metals with one Bi site, but had gaps in lower forms with two."], "values": {"mean_charges_e": {"Bi": 2.26, "In": 2.04, "Te": 3.43, "O": -1.22}, "charges_of_unlike_sites_e": {"O1": -1.17, "O2": -1.26, "O3": -1.23}, "mean_basin_volumes_Å3": {"Bi": 15.8, "In": 11.7, "Te": 8.7, "O": 13.7}}, "structure": {"cell": {"a": 6.752, "b": 6.946, "c": 6.703}, "sites": [["Bi", "2a", 0, 0, 0], ["In", "4l", 0, 0.5, 0.2591], ["Te", "2d", 0, 0, 0.5], ["O", "4g", 0.315, 0, 0], ["O", "4h", 0.2867, 0, 0.5], ["O", "8n", 0, 0.1863, 0.2836]], "relaxed_in": "r²SCAN", "starting_structure": "a calculated one from the Alexandria database"}, "ground_state": {"method": "r²SCAN", "program": "our DFT code", "energy_above_hull_meV_per_atom": 73, "magnetic_order": "none"}, "notes_on_the_results": {"notes": ["The remaining notes are on the crystal's structure and ground state.", "The ground state's Fermi level lies about 0.8 eV below a gap of about 1.2 eV, with 1 hole between them for every 12 atoms."]}, "run_times": {"this_property": ["Our DFT code, r²SCAN single point with Bader charges (12 atoms, 576 k-points): 50 s on 4 vCPUs (AMD EPYC)."]}}